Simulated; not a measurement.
{"property": "capture of carriers at a defect's level", "host": "4H-SiC", "formula": "SiC", "space_group": "P6_3mc", "defect": "Ge on a site of Si next to an interstitial C", "symbol": "Ge_Si–C_i", "level": "(0/-1)", "lies_on": "the quasi-cubic site of Si", "method": "Every value is calculated by DFT, and not measured, in our plane-wave PAW DFT code. Each is under its method's name: the screened hybrid HSE06; DD-r²SCAN, which is r²SCAN with a share of 1/ε∞ = 0.151 of unscreened exact exchange; the middle-range hybrid HISS; or plain r²SCAN, whose gap is too narrow. The cell has 160 sites, on r²SCAN's lattice, with a shifted 2×2×2 k-mesh and smooth cutoffs centred on 390 eV (HSE06, DD-r²SCAN, HISS and r²SCAN). Each charge's start came from a search of many sites, shapes and spins in r²SCAN and HSE06, on an earlier build. HSE06 relaxed those starts. To find two states that a downhill path joins, one charge's structure is then given the other charge and relaxed. Each method relaxed both states at those spins, and followed each along the line through the minima, with closed shells kept unpolarised. Lower electronic states were searched for at both minima's structures, and not at the other points. The points take a looser SCF tolerance than the default, which moved a test's energy by under 0.2 meV. Where the carrier leaves its orbital on the defect, the difference of the two curves is extended as a straight line. Levels have Kumagai and Oba's correction (Phys. Rev. B 89, 195205), and count from that method's own band edges. The ions beyond the cell are added, as a second vibration that a point charge displaces, to the relaxation energies, Huang–Rhys factors, light, barriers and cross-sections. Cross-sections follow Alkauskas, Yan and Van de Walle (Phys. Rev. B 90, 075202), on each method's anharmonic curves. All take HSE06's electron–phonon coupling with the bands within 26 meV of the edge, uncorrected for the cell's charge, and a point charge's Sommerfeld factor at HSE06's harmonic mean mass. That analysis is by our own code. There is no spin–orbit coupling, dispersion term, vibrational entropy or narrowing of the gap by vibrations.", "lab_check": {"result": "This kind missed most of the marks that were set before it was compared with measurements. Only its levels passed. The figures are HSE06's, mostly for Si, Ge and GaN, and no gate oxide or silicon nitride was checked.", "levels": "Passed in HSE06 and DD-r²SCAN, and missed in the other two. 55 of 57 were found, and missed by 0.13 eV on average (10% of the gap), and by up to 0.67. DD-r²SCAN's missed by 0.13, HISS's by 0.18 and r²SCAN's by 0.28. Differences within a host missed by 0.14 eV, which is 90% of their mean size, though those over 0.2 eV had the right sign in 93% of pairs. The only three in oxides (Ga₂O₃ and ZnO) were all about 0.4 eV too shallow (34 to 71% of their depth). HSE06's gaps of GaN and AlN are 8% too narrow, and the other hybrids' 5 to 16% too wide. Oxides' gaps may be further off.", "relaxation_energies": "Missed. 20 were too large by 0.17 eV on average (53% of the measured mean), as an offset and not a factor, and the other hybrids' were larger still. In GaN about 0.07 eV of that comes from how the measured ones are defined. Changes within a host were good to 28%, and those over 0.1 eV had the right sign in 96% of pairs. Ten phonon energies were 37% too low, largely as they leave out the ions beyond the cell.", "light": "Missed. All 16 energies were too low, by 0.45 eV on average (17%; DD-r²SCAN's missed by 12% and HISS's by 11%) and by up to 1.3 in ZnO, though changes over 0.2 eV within a host all had the right sign. Ten widths in GaN were within 11% on average, but their order was unreliable.", "cross_sections": "Missed badly. 30 of 44 got a value. The 16 that release under three times their relaxation energy were off by a median factor of 10, and by up to 10⁵. The other 14 were off by a median factor of about 6,000, and by up to 10¹⁰ or more, nearly all too low, as were all 7 at attractive centres.", "barriers": "Missed. The cross-sections' own had a value for only 11, which missed by 0.02 eV on average, or as much as their size. Of the 16 classical barriers on the curves, 8 were under 0.1 eV, and the rest were 0.12 to 2.3 eV. So a high barrier or a small cross-section here doesn't show that the real capture is slow."}, "known_error": "A random sample, of 69 levels of 25 defects, was repeated in HSE06 in a cell about twice as large, at one k-point. In gaps over 2 eV the levels moved by 0.3% of the gap on average, the relaxation energies by 1.5% of their mean and the barriers by 5% of theirs. In narrower gaps those were 1.3%, 7% and 27%, the last mostly in a few cases. Cross-sections typically moved under twofold, but at worst by over 10⁵ (in Ge). By the later, fuller set of those repeats, about one in nine distances between the minima, and one in seven Huang–Rhys factors, moved by 10% or more. Searching 26 crossings in all coordinates changed their barriers by about 20% of their mean, and lowered 5 by over 0.1 eV. In a small cell, VASP's HSE06 repeated 172 sums of the two relaxation energies to 0.3% of their mean in the wider gaps, and to 0.5% in the narrower. In one more it ended in another electronic state, and was 55% higher. A barrier that rests on an extended curve is rough. Searching 61 defects again, with three times the random moves, found a lower state at 7 of their 183 stable charges (4%).", "definitions": "Q is the mass-weighted distance along the straight line from the higher charge's minimum (x = 0) to the lower's (x = 1). A charge's relaxation energy is its energy at the other's structure above its own minimum. Its phonon energy is from the cell's curvature along Q about that minimum, and its Huang–Rhys factor counts the phonons in its relaxation. A barrier on the curves is the least classical energy at which the two states meet, with the carrier at its band's edge. Tunnelling or a crossing off the line can make a real activation energy far lower, and a repulsive centre's field adds to it. Marcus's is (released − λ)²/4λ, for the mean relaxation energy λ, where the two are within twofold. A capture is inverted if it releases more than the final charge's relaxation energy. Light's energies are vertical ones, between the level and that band's edge. They're given where they lie in the gap and both charges keep the carrier on the defect, and don't show that it glows. A width is at half height, for a Gaussian. It takes one vibration along the line for all those in the cell, and so is narrower than they would give wherever soft and stiff ones both take part. A cross-section is for direct capture by many phonons alone, into one final structure, and is the coefficient over √(3kT/m), with the density-of-states mass. It leaves out capture through excited or hydrogen-like states, other vibrations, Auger capture and light, so a real one can be far larger. The carrier is taken to be in its band, though many oxides trap holes by themselves. A host's atom between the sites, with an empty site beside it, has sometimes just swung aside by about 1 Å, with its bonds whole. A small v is a vacancy.", "notes_with_values_in_HSE06_unless_they_name_another_method": ["Some of these results are doubtful; see the notes after them."], "band_gap_eV": {"HSE06": 3.14, "DD-r²SCAN": 3.5, "HISS": 3.68, "r²SCAN": 2.61}, "level_above_valence_band_eV": {"HSE06": 2.29, "DD-r²SCAN": 2.56, "HISS": 2.76, "r²SCAN": 1.98}, "distance_between_the_minima_u½Å": {"HSE06": 4.65, "DD-r²SCAN": 4.69, "HISS": 4.77, "r²SCAN": 4.59}, "longest_move_of_an_atom_Å": {"HSE06": 0.66, "DD-r²SCAN": 0.67, "HISS": 0.68, "r²SCAN": 0.65}, "part_of_each_relaxation_energy_from_ions_beyond_the_cell_eV": 0.09, "states": [{"charge": 0, "net_spin_μB": 2, "structure_in_HSE06": "One Ge lies on a 4-fold site of Si, with 4 C at 1.86 to 1.95 Å. One C lies 0.73 Å from a 4-fold site of C, with 1 C at 1.36 Å and 2 Si at 1.78 Å. Those two atoms are 2.66 Å apart. Of the host's other atoms, these have drawn apart: Si–C from 1.89 to 2.57 Å and Si–C from 1.89 to 2.57 Å.", "relaxation_energy_eV": {"HSE06": 1.17, "DD-r²SCAN": 1.3, "HISS": 1.45, "r²SCAN": 1.15}, "phonon_energy_meV": {"HSE06": 48, "DD-r²SCAN": 48, "HISS": 50, "r²SCAN": 47}, "Huang_Rhys_factor": {"HSE06": 23.0, "DD-r²SCAN": 26.0, "HISS": 28.0, "r²SCAN": 23.0}}, {"charge": -1, "net_spin_μB": 1, "structure_in_HSE06": "One C lies between the sites, with 1 C at 1.40 Å and 3 Si at 1.72 to 2.19 Å. One Ge lies on a 4-fold site of Si, with 4 C at 1.89 to 1.96 Å. Those two atoms are 2.91 Å apart. Of the host's other atoms, these have drawn apart: Si–C from 1.89 to 2.83 Å.", "relaxation_energy_eV": {"HSE06": 0.99, "DD-r²SCAN": 0.98, "HISS": 1.05, "r²SCAN": 0.85}, "phonon_energy_meV": {"HSE06": 62, "DD-r²SCAN": 62, "HISS": 64, "r²SCAN": 60}, "Huang_Rhys_factor": {"HSE06": 15.0, "DD-r²SCAN": 15.0, "HISS": 16.0, "r²SCAN": 13.0}}], "electron_capture": {"reaction": "Ge_Si–C_i(0) + e⁻ → Ge_Si–C_i(-1)", "centre": "neutral", "energy_released_eV": {"HSE06": 0.85, "DD-r²SCAN": 0.94, "HISS": 0.93, "r²SCAN": 0.62}, "barrier_on_the_curves_eV": {"HSE06": 0.05, "DD-r²SCAN": 0.0, "HISS": 0.04}, "Marcus's_barrier_eV": {"HSE06": 0.01, "DD-r²SCAN": 0.01, "HISS": 0.02, "r²SCAN": 0.03}, "absorbed_light_that_frees_the_carrier_eV": {"HSE06": 2.02, "DD-r²SCAN": 2.24, "HISS": 2.37, "r²SCAN": 1.77}, "direct_multiphonon_cross_section_at_300_K_cm²": {"HSE06": 3.8e-14, "DD-r²SCAN": 3.5e-14, "HISS": 1.1e-13, "r²SCAN": 1.4e-15}, "its_range_among_the_hybrids_in_decades": 0.5, "in_HSE06": {"coupling_eV_per_u½Å": 0.039, "coupling_taken_at": "Ge_Si–C_i(-1)", "Sommerfeld_factor_at_300_K": 1.0, "coefficient_at_300_K_cm³_per_s": 7.6e-07, "cross_section_cm²": {"150 K": 4.9e-14, "450 K": 3.2e-14}, "its_activation_energy_near_300_K_eV": -0.01}}, "hole_capture": {"reaction": "Ge_Si–C_i(-1) + h⁺ → Ge_Si–C_i(0)", "centre": "attractive", "energy_released_eV": {"HSE06": 2.29, "DD-r²SCAN": 2.56, "HISS": 2.76, "r²SCAN": 1.98}, "barrier_rests_on_an_extended_curve_in": "DD-r²SCAN and HISS", "barrier_on_the_curves_eV": {"DD-r²SCAN": "1.4 to 2.2, by where the extension begins", "HISS": "1.4 to 2.3, by where the extension begins"}, "Marcus's_barrier_eV": {"HSE06": 0.34, "DD-r²SCAN": 0.45, "HISS": 0.45, "r²SCAN": 0.24}, "emitted_light_eV": {"HSE06": 1.12, "DD-r²SCAN": 1.26, "HISS": 1.31, "r²SCAN": 0.83}, "its_width_at_0_K_eV": {"HSE06": 0.36, "DD-r²SCAN": 0.37, "HISS": 0.39, "r²SCAN": 0.35}, "doubts_on_the_cross_section": "An attractive centre often captures much faster through its hydrogen-like states.", "direct_multiphonon_cross_section_at_300_K_cm²": {"HSE06": 6.7e-20, "r²SCAN": 7.1e-18}, "in_HSE06": {"coupling_eV_per_u½Å": 0.0068, "coupling_taken_at": "Ge_Si–C_i(0)", "Sommerfeld_factor_at_300_K": 13.0, "coefficient_at_300_K_cm³_per_s": 6.1e-13, "cross_section_cm²": {"150 K": 9.7e-20, "450 K": 8e-20}, "its_activation_energy_near_300_K_eV": 0.0}}, "agreement_between_methods": {"the_level_lies": {"in the gap's upper half": "HSE06, DD-r²SCAN, HISS and r²SCAN"}, "the_lower_barrier_on_the_curves_is": {"the electron's": "HSE06 and r²SCAN"}, "the_electron's_capture_is": {"not inverted": "HSE06, DD-r²SCAN, HISS and r²SCAN"}, "the_hole's_capture_is": {"inverted": "HSE06, DD-r²SCAN, HISS and r²SCAN"}, "range_of_λ_among_the_hybrids_as_percent_of_its_mean": 15}, "atoms_in_HSE06": {"orbital_that_takes_the_carrier": "By Löwdin's projections at x = 0.5 and one k-point, which can make like atoms differ, it has 41% on C1 (mostly p), 8% on C2 (mostly p), 6% on Ge1 (mostly p) and 5% on Si4 (mostly p), and 6% on the half of the atoms that is furthest from the defect.", "bonds_and_near_distances_that_change_most_Å_from_0_to_-1": ["Si4–C1 2.674 → 1.944", "Si2–C2 2.573 → 1.852", "Si2–C1 1.778 → 2.185", "Si3–C1 2.622 → 2.266", "C7–Si4 1.920 → 2.143", "Si3–C2 1.765 → 1.838"], "columns": "atom | place at x = 0, in Å from the defect's middle | move to x = 1, in Å | moments at x = 0 and 1, in μB | Bader charges likewise", "nearest_atoms": ["C1 | -0.29 -0.17 1.29 | 0.46 -0.20 0.43 | 0.53 0.36 | -1.55 -1.55", "Ge1 | 0.29 0.17 -1.29 | -0.08 0.02 0.16 | 0.09 0.02 | 1.65 1.61", "C2 | 0.68 0.39 0.51 | -0.46 0.21 0.20 | 0.56 0.11 | -1.24 -1.78", "Si1 | 0.11 -1.87 1.58 | 0.07 -0.20 0.04 | 0.09 0.07 | 2.89 2.86", "Si2 | -1.57 1.03 1.58 | 0.18 0.12 -0.13 | 0.09 0.06 | 2.89 2.88", "C3 | 1.86 -0.82 -1.79 | -0.07 0.03 0.08 | 0.03 0.01 | -2.56 -2.55", "C4 | 0.21 2.03 -1.79 | -0.01 -0.01 0.03 | 0.03 0.00 | -2.56 -2.57", "Si3 | 1.98 1.14 1.44 | -0.17 0.03 0.01 | 0.10 0.05 | 2.89 2.88", "Si4 | 0.18 0.10 3.91 | 0.02 -0.09 -0.28 | 0.03 0.03 | 2.82 2.82", "C6 | 0.19 -1.75 3.44 | 0.01 -0.19 0.07 | 0.04 0.01 | -2.86 -2.83", "C7 | 0.20 0.12 5.83 | 0.00 -0.02 -0.06 | 0.00 0.00 | -2.84 -2.77"]}, "curves_in_HSE06": {"columns": "x | Q in u½Å | the cell's energy in eV above its own minimum, of Ge_Si–C_i(0) | of Ge_Si–C_i(-1). Brackets mark a point that the curve leaves out, as one charge's electrons are changing their state there or before it, and a dash one that wasn't obtained.", "points": ["-0.58 | -2.71 | 2.578 | 3.328", "-0.43 | -2.00 | 1.396 | 2.253", "-0.29 | -1.34 | 0.611 | 1.532", "-0.18 | -0.82 | 0.218 | 1.158", "0.00 | 0.00 | 0.000 | 0.903", "0.17 | 0.78 | 0.141 | 0.933", "0.33 | 1.55 | 0.424 | 1.022", "0.50 | 2.33 | 0.643 | 0.948", "0.67 | 3.10 | 0.724 | 0.628", "0.83 | 3.88 | 0.790 | 0.214", "1.00 | 4.65 | 1.078 | 0.000", "1.15 | 5.32 | 1.696 | 0.245", "1.22 | 5.68 | 2.203 | 0.623", "1.32 | 6.14 | (3.080) | 1.429", "1.41 | 6.58 | – | 2.635"]}, "host_crystal": {"primitive_cell_Å": ["3.0779 0.0000 0.0000", "-1.5390 2.6655 0.0000", "0.0000 0.0000 10.0772"], "supercell_matrix": [[0, 4, 0], [2, -1, -1], [-5, -2, 0]], "nearest_image_Å": 12.3, "means_over_directions_in_r²SCAN": {"optical_permittivity": 6.64, "static_permittivity": 10.0, "mean_longitudinal_optical_phonon_meV": 121}, "masses_of_one_band_and_valley_in_HSE06": {"electron": {"density_of_states": 0.35, "harmonic_mean": 0.34}, "hole": {"density_of_states": 1.6, "harmonic_mean": 0.68}}}, "notes_on_the_results": {"notes_with_values_in_HSE06_unless_they_name_another_method": ["This Ge_Si–C_i(0) lies 0.11 eV above the lowest that was found at that charge, and so is metastable. The level between the two charges' lowest states is at 2.40 eV from the valence band's edge.", "In the search for starts this pair at 0 and -1 lay above its separated parts at every Fermi level, so there it isn't bound, and would last only while they can't move.", "In HSE06, DD-r²SCAN, HISS and r²SCAN a curve has a hump between the minima, so the straight line is a poor path, and its barriers, phonon energies and cross-sections may be far off.", "In DD-r²SCAN and HISS the range of the hole's barrier includes an extension from a point at which two orbitals seem to mix, which tends to be too high."]}, "run_times": ["HSE06 relaxation and search for lower electronic states in our DFT code, 4 runs (161 atoms): 25 to 33 s each on one H100.", "HSE06 in our DFT code: both charges' relaxations, the points of both curves, and the searches for lower electronic states (161 atoms): 282 s on one H100.", "HSE06 relaxation of the perfect supercell, and band edges in the primitive cell, in our DFT code (160 atoms): 12 s on one H200.", "HSE06 electron–phonon couplings with the band edges in our DFT code (161 atoms): 121 s on one H100.", "DD-r²SCAN in our DFT code: both charges' relaxations, the points of both curves, and the searches for lower electronic states (161 atoms): 292 s on one H100.", "DD-r²SCAN relaxation of the perfect supercell, and band edges in the primitive cell, in our DFT code (160 atoms): 15 s on one H100.", "HISS in our DFT code: both charges' relaxations, the points of both curves, and the searches for lower electronic states (161 atoms): 285 s on one H100.", "HISS relaxation of the perfect supercell, and band edges in the primitive cell, in our DFT code (160 atoms): 33 s on one H200.", "r²SCAN in our DFT code: both charges' relaxations, the points of both curves, and the searches for lower electronic states (161 atoms): 1,689 s on 32 vCPUs (Intel Xeon 6975P-C).", "r²SCAN relaxation of the perfect supercell, and band edges in the primitive cell, in our DFT code (160 atoms): 17 s on 32 vCPUs (AMD EPYC)."]}